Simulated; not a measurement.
{"formula": "BaZn(CN2)2", "space_group": "Pbca", "property": "lattice thermal conductivity", "of": {"temperature_K": 300}, "method": {"name": "the phonons' Boltzmann equation with three-phonon, four-phonon and isotope scattering, and wave-like tunnelling between branches, on forces from r²SCAN", "program": "The DFT code, and phono3py 4.13, with our own scripts for the force constants, the four-phonon rates and the isotopes' scattering", "known_error": "In our test of r²SCAN near 300 K on 44 crystals that are bonded in three dimensions, it lay typically 13% above single crystals' measured values and 50% above polycrystals', and one in ten was off by a factor of 2. Our first tests had four-phonon rates from the quartic constants alone. With this record's method, on r²SCAN's or r²SCAN+rVV10's forces from the DFT code, 68 crystals' conductivities near 300 K lay a median of 12% above their measured values, and missed them by a factor of 1.3 on average. Most of those have no molecular ion."}, "notes": ["The conductivity is a mean over directions, for the perfect lattice as it is at 0 K, whether or not that survives to this temperature.", "The force constants were fitted to the forces in 36 randomly displaced supercells, with Born charges found by perturbation theory with r²SCAN.", "The strongest bonds set the cubic forces' share, which says little of a loosely held atom.", "The carriers' medians are weighted by the heat that each mode carries, and that of the free path needn't be the product of the other two. These medians follow whichever modes still carry the heat, so more scattering can raise them.", "Branches are counted from the lowest at each wavevector.", "The phonons' mesh has 63 wavevectors, and a listed mode's share of the heat is that of all its equivalent wavevectors together. The modes nearest Γ also stand for the longer waves that the mesh misses, so their shares, and those of the lowest frequencies, depend on the mesh.", "Tunnelling between branches is in the conductivity, and is left out of the shares of the heat and of the medians.", "Wavevectors q are in the reciprocal axes of the conventional cell.", "The remaining notes are on the crystal's structure and ground state.", "The gap in r²SCAN is typically 20 to 30% too narrow, by our tests."], "values": {"conductivity_W_per_m_K": 1.9, "conductivity_by_axis_W_per_m_K": {"a": 1.7, "b": 2.0, "c": 2.0}, "isotopically_pure_conductivity_W_per_m_K": 1.9, "conductivity_in_100_nm_grains_W_per_m_K": 1.4, "conductivity_by_axis_within_one_100_nm_grain_W_per_m_K": {"a": 1.2, "b": 1.4, "c": 1.4}, "frequency_below_which_heat_is_carried_in_100_nm_grains_cm-1": {"50%": 41, "90%": 87}, "percent_of_heat_by_the_lowest_three_branches_in_100_nm_grains": 57, "lattice_thermal_diffusivity_mm2_per_s": 1.0, "isochoric_heat_capacity_MJ_per_m3_K": 1.85, "heat_carriers": {"median_free_path_nm": 40, "median_speed_km_per_s": 2.1, "median_lifetime_ps": 17, "percent_of_heat_capacity_that_carries_half_the_heat": 0.55}, "frequency_below_which_heat_is_carried_cm-1": {"50%": 31, "90%": 70}, "percent_of_heat_by_frequency_cm-1": {"0 to 20": 6, "20 to 30": 33, "30 to 40": 19, "40 to 50": 21, "50 to 60": 7, "60 to 70": 4, "70 to 80": 2, "80 to 90": 2, "90 to 100": 1, "over 100": 4}, "percent_of_heat_by_branch": {"1": 29, "2": 29, "3": 8, "4": 9, "5": 8, "6": 2, "7 to 192": 15}, "modes_that_carry_the_most_heat": [{"branch": 1, "at": "q = (1/7, 0, 1/3)", "equivalent_wavevectors": 4, "frequency_cm-1": 23, "speed_km_per_s": 2.1, "lifetime_ps": 40, "percent_of_heat": 4.8}, {"branch": 2, "at": "q = (0, 0, 1/3)", "equivalent_wavevectors": 2, "frequency_cm-1": 24, "speed_km_per_s": 2.6, "lifetime_ps": 40, "percent_of_heat": 4.7}, {"branch": 4, "at": "q = (0, 1/3, 0)", "equivalent_wavevectors": 2, "frequency_cm-1": 42, "speed_km_per_s": 4.2, "lifetime_ps": 15, "percent_of_heat": 4.7}, {"branch": 3, "at": "q = (1/7, 0, 0)", "equivalent_wavevectors": 2, "frequency_cm-1": 25, "speed_km_per_s": 3.5, "lifetime_ps": 32, "percent_of_heat": 4.3}, {"branch": 1, "at": "q = (1/7, 1/3, 1/3)", "equivalent_wavevectors": 8, "frequency_cm-1": 31, "speed_km_per_s": 2.1, "lifetime_ps": 20, "percent_of_heat": 4.2}, {"branch": 2, "at": "q = (1/7, 0, 0)", "equivalent_wavevectors": 2, "frequency_cm-1": 18, "speed_km_per_s": 2.5, "lifetime_ps": 53, "percent_of_heat": 3.7}, {"branch": 2, "at": "q = (0, 1/3, 0)", "equivalent_wavevectors": 2, "frequency_cm-1": 24, "speed_km_per_s": 2.4, "lifetime_ps": 34, "percent_of_heat": 3.6}, {"branch": 1, "at": "q = (1/7, 1/3, 0)", "equivalent_wavevectors": 4, "frequency_cm-1": 23, "speed_km_per_s": 2.0, "lifetime_ps": 32, "percent_of_heat": 3.6}], "heat_capacity_weighted_anharmonic_linewidth_percent_of_frequency": 2.9, "cubic_forces_at_classical_thermal_displacements_percent_of_harmonic": 16, "four_phonon_percent_of_heat_carrying_phonons_scattering": 3, "tunnelling_percent_of_conductivity": 14}, "structure": {"cell": {"a": 6.882, "b": 11.915, "c": 11.934}, "sites": [["Ba", "8c", 0.0385, 0.1599, 0.1283], ["Zn", "8c", 0.2217, 0.5816, 0.8753], ["C", "8c", 0.0209, 0.1122, 0.4245], ["C", "8c", 0.0967, 0.6329, 0.6699], ["N", "8c", 0.0086, 0.5809, 0.5973], ["N", "8c", 0.0917, 0.6523, 0.0068], ["N", "8c", 0.132, 0.0763, 0.3519], ["N", "8c", 0.1861, 0.6841, 0.7428]], "relaxed_in": "r²SCAN", "starting_structure": "a measured one from the Crystallography Open Database"}, "ground_state": {"method": "r²SCAN", "program": "dft", "energy_above_hull_meV_per_atom": 0, "magnetic_order": "none"}, "notes_on_the_results": {"notes": ["The isotopes' scattering is by Tamura's formula, with each atom's density of modes from our own sum over 5,208 wavevectors, in place of phono3py's widths.", "The four-phonon rates are our own sum of the golden rule. Beside the quartic constants, their amplitude has the cubic ones in second order, which cancel much of the quartic term where stiff bonds swing.", "Resonances, which the three-phonon rates already count, are subtracted from the four-phonon ones, and a rate that then falls below zero is set to zero.", "The mean conductivity may not be converged, since in the relaxation-time approximation it changes by 12% between a coarser mesh of phonons and this one.", "The values by direction may not be converged either, since the mesh of phonons has only 63 wavevectors.", "The conductivity would be 3% higher without four-phonon scattering, and unchanged in the relaxation-time approximation.", "Our own correction for the longest sound waves, which phono3py's mesh samples poorly, gives 20% of the conductivity.", "The grains' walls are taken to scatter every phonon. The conductivity in grains includes 0.28 W/(m K) of tunnelling, which was calculated again with the walls' scattering added to the modes' widths. The values by axis within one grain include tunnelling.", "Tunnelling isn't calculated again for the mean values without four-phonon scattering and with one isotope of each element, but is held at 0.27 W/(m K).", "By the fitted force constants, the lowest optical mode at Γ is 50 cm⁻¹, with 60% of its kinetic energy on Ba, 21% on Zn and 14% on N; and the lowest mode of the waves that double the cell, at q = (0, 1/2, 0), is 31 cm⁻¹, moving the atoms mostly along a, with 52% of its kinetic energy on Ba, 22% on Zn and 18% on N. Under 40 cm⁻¹ the fit can be off by tens of cm⁻¹, and can hide a weak instability. A mode can be low because its atoms are heavy, so these shares needn't show which atom is held most loosely.", "A separate calculation of its harmonic spectrum, by frozen waves, found no imaginary mode at its own wavevectors."]}, "run_times": {"this_property": ["Drawing of randomly displaced supercells: 6 s on 4 vCPUs (AMD EPYC).", "r²SCAN single point, 40 runs: from 13 s (192 atoms, 1 k-point) to 65 s (320 atoms, 2 k-points) on 16 vCPUs, summing to 18 min.", "r²SCAN DFPT permittivity and Born charges with their ground state (64 atoms, 12 k-points, further k-points of its own for the field's response): 42 s on 16 vCPUs (Intel Xeon).", "phono3py and our own script, phonon Boltzmann transport with three-phonon scattering and randomly sampled four-phonon processes, after a fit of force constants to given forces (64 atoms, 63 three-phonon q-points): 35 min on 16 vCPUs (AMD EPYC).", "Together these used 14 vCPU-hours."]}}